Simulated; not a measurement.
{"formula": "C8H12N6O6", "space_group": "P2_1/c", "property": "Bader charges", "method": {"name": "r²SCAN+rVV10, with Bader's analysis of the density", "program": "our DFT code", "known_error": "In our tests on over 100 crystals, our DFT code's and VASP's mean charges of an element differed by 0.01 e in the median, and by about 0.3 e at most, in perchlorates, where our DFT code's match a calculation with all the electrons."}, "notes": ["Sites are numbered by element in the order of the structure's list, and are given only where an element's atoms differ by 0.05 e or more.", "A Bader charge is not an oxidation state: in a salt it's usually smaller, and in an alloy it also counts how the atoms share the space.", "Our own script averages the atoms' charges, and gives any maximum of the density on a bond between two like atoms of a non-metal or metalloid to those atoms."], "caution": "The crystal's structure or ground state is in some doubt; see the notes after the results.", "structure": {"cell": {"a": 3.478, "b": 9.424, "c": 17.15, "beta": 87.48}, "sites": [["C", "4e", 0.0122, 0.0808, 0.0738], ["C", "4e", 0.1473, 0.6473, 0.4958], ["C", "4e", 0.1497, 0.5675, 0.57], ["C", "4e", 0.2981, 0.0312, 0.3293], ["H", "4e", 0.1356, 0.5844, 0.7368], ["H", "4e", 0.0983, 0.6721, 0.8276], ["H", "4e", 0.3179, 0.1466, 0.2295], ["H", "4e", 0.3189, 0.5615, 0.9352], ["H", "4e", 0.4851, 0.1149, 0.4308], ["H", "4e", 0.4967, 0.2311, 0.3126], ["O", "4e", 0.0322, 0.1485, 0.1353], ["O", "4e", 0.2791, 0.7307, 0.9924], ["O", "4e", 0.2703, 0.6247, 0.6292], ["N", "4e", 0.1489, 0.5824, 0.7958], ["N", "4e", 0.3801, 0.146, 0.2866], ["N", "4e", 0.359, 0.0305, 0.4052]], "relaxed_in": "r²SCAN+rVV10", "starting_structure": "a measured one from the Crystallography Open Database"}, "values": {"mean_charges_e": {"C": 1.14, "H": 0.5, "O": -1.19, "N": -1.34}, "charges_of_unlike_sites_e": {"C1": 0.91, "C2": 0.9, "C3": 0.89, "C4": 1.86}, "mean_basin_volumes_Å3": {"C": 6.2, "H": 2.6, "O": 16.7, "N": 16.6}}, "ground_state": {"method": "r²SCAN+rVV10", "program": "our DFT code", "energy_above_hull_meV_per_atom": 143, "magnetic_order": "none"}, "notes_on_the_results": {"notes": ["The remaining notes are on the crystal's structure and ground state.", "Its volume ends 6% smaller than in the measured structure from which it began. The calculation leaves out thermal and zero-point expansion.", "In our tests on crystals of molecules, so narrow a gap in r²SCAN+rVV10 was typically 25 to 40% narrower than HSE06's, which may itself be too narrow."]}, "run_times": {"this_property": ["Our DFT code, r²SCAN+rVV10 single point with Bader charges (64 atoms, 72 k-points): 25 s on 16 vCPUs (AMD EPYC)."]}}